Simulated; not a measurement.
{"material": "amorphous SiO₂/largely crystalline HfO₂ with an oxide layer of 75% In and 25% Ge", "family": "dipole layers between amorphous silica and largely crystalline hafnia", "design": {"dopant": "Ge", "codopant": "In", "share": 75}, "added_cations_1e14_per_cm2": {"Ge": 1.81, "In": 5.44}, "method": "Learned potentials made this structure. NEP89 quenched the two films, and PET-MAD relaxed them, and then, with every mass set to 25 u, melted the middle of the stack at 5000 K, held it at 3200 K for 4.5 ps, cooled it to 1400 K in 9 ps and then to 100 K, and relaxed it. r²SCAN at 500 eV (PAW, Γ point, dipole correction) then relaxed it for up to 12 steps, towards 0.12 eV/Å. Atoms tagged 0 stayed where the potentials put them, and those tagged 2 moved as one body. The undoped stacks' and crystalline oxides' values were calculated beforehand in the DFT code, with the same PAW files. A threshold shift is the vacuum step of a blank, which is the same stack with a layer of HfO₂, less this stack's.", "check_against_measurements": "This method missed its check: for six elements, differences between mean shifts were 0.32 V off, where 0.25 was allowed and predicting no change gives 0.44. That supports a large change's direction, and not its size. The other quantities are unchecked. No measured shift was compared for Ge. No measured shift was compared for In.", "limits": "There is no silicon channel, gate metal or fixed charge, and the layer was put at the interface by hand. The potentials have no explicit long-range electrostatics. PET-MAD's energies favour large dipoles more than r²SCAN's do, so it probably exaggerates differences between layers. The slab's free faces can set its gap. The melt's height is fixed by an assumed volume for each oxide, which the added thickness mostly repeats.", "note": "This is one small glass. Its step scatters from glass to glass by 0.6 to 1.2 V, depending on the layer, so only the mean of many is a prediction. A state's shares are as the DFT code divides it among the atoms, and another division would give other shares.", "zero_of_the_shifts": "The blank only adds HfO₂ to HfO₂, which should shift nothing, yet its vacuum step lies 0.26 ± 0.05 V from that of the stack with no layer, for an unknown cause. So the zero of these shifts is unsure by about that much, and those from the blank were mostly more negative than the measured ones. This layer's mean shift is negative from the blank and positive from the stack with no layer, so the calculation doesn't show which way it moves a threshold.", "threshold_shift_of_all_cells_V": {"mean": -0.143, "standard_error": 0.076, "cells": 127, "mean_from_the_stack_with_no_layer": 0.118}, "r2SCAN": {"vacuum_step_hafnia_less_silica_eV": -2.412, "slab_gap_eV": 3.215, "highest_filled_state_shares": {"O": 0.95, "Si": 0.04, "Hf": 0.0, "In": 0.01, "Ge": 0.0}, "lowest_empty_state_shares": {"O": 0.57, "Si": 0.02, "Hf": 0.1, "In": 0.26, "Ge": 0.04}, "threshold_shift_V": 0.995, "largest_force_left_eV_per_angstrom": 0.059, "dopants": {"Ge": {"effective_coordination_number": 3.96, "oxygen_bond_angstrom": 1.752, "share_of_its_oxygens_on_Si": 0.29, "share_of_its_oxygens_on_Hf": 0.43}, "In": {"effective_coordination_number": 5.01, "oxygen_bond_angstrom": 2.121, "share_of_its_oxygens_on_Si": 0.42, "share_of_its_oxygens_on_Hf": 0.58}}, "Si_O_Si_bridges": 42, "oxygens_on_one_Si": 12, "O_O_bonds": 0}, "structure_from_the_learned_potentials": {"cell_angstrom": [10.5, 10.5, 29.0], "elements": "O O O O O O Si O O O O O Si Si O O Si O O Si O O Si Si O O O Si O Si Si O O O O O Si O O O Si O O Si Si Si O Si Si Si Si Si O O Si Si O O O O O Si O O Si O O O O O O O Hf O Hf Hf O Hf Hf Hf O Hf O O O O O O O Hf Hf O Hf Hf O O O O Hf O O O Hf O O O O Hf O O O O O Hf O O O Hf Hf Hf O Hf O O O Hf Hf O O O O O O O O O O Hf Hf O O O Hf O O In O O In O In O In O O O O In In O O O Ge Ge O", "tags": "110111010000111101000011111101010110011010100010111110011111100110000001211121212222122121212111212211212112111221112111122221221122122221211122111111111111111111111", "positions_angstrom": [[2.686, 6.066, 13.529], [1.499, 1.2, 12.349], [5.738, 10.232, 6.25], [3.576, 10.099, 15.247], [6.071, 5.104, 16.054], [4.936, 2.493, 9.552], [6.43, 6.566, 7.478], [1.125, 7.762, 12.107], [1.25, 0.537, 7.363], [0.655, 1.933, 5.243], [3.642, 8.702, 6.688], [6.142, 5.999, 9.0], [5.374, 2.511, 13.85], [4.883, 6.45, 9.964], [10.022, 1.341, 9.034], [4.795, 8.89, 13.294], [0.728, 7.141, 7.879], [1.921, 1.841, 9.706], [9.621, 7.134, 5.333], [8.644, 1.46, 8.218], [10.139, 5.967, 7.637], [3.02, 0.403, 5.57], [1.296, 6.862, 13.462], [8.016, 2.359, 12.551], [7.195, 8.967, 12.329], [6.11, 0.498, 10.023], [9.496, 9.015, 11.101], [1.435, 1.91, 13.805], [0.461, 9.756, 5.138], [5.919, 8.006, 12.523], [0.999, 1.764, 8.4], [4.039, 5.24, 10.511], [2.16, 6.698, 7.227], [0.735, 7.49, 9.496], [0.007, 5.785, 13.433], [4.944, 6.432, 6.764], [1.363, 0.512, 5.747], [7.649, 2.486, 8.976], [8.549, 0.828, 12.348], [7.773, 0.113, 7.991], [4.568, 0.867, 9.582], [8.379, 9.39, 5.821], [5.15, 2.599, 15.526], [7.14, 9.61, 6.878], [4.124, 10.233, 6.628], [3.674, 7.267, 7.399], [4.891, 3.783, 13.069], [10.28, 2.947, 6.228], [0.515, 8.479, 10.783], [8.668, 9.649, 12.375], [2.044, 0.706, 10.899], [6.474, 2.124, 10.004], [0.407, 3.252, 14.18], [0.056, 8.493, 7.284], [9.87, 8.713, 5.831], [4.852, 10.164, 14.288], [9.12, 3.556, 12.484], [1.329, 9.846, 10.471], [6.102, 6.684, 13.508], [9.337, 9.2, 13.74], [7.084, 2.553, 13.93], [9.252, 5.818, 6.28], [8.962, 2.128, 6.766], [5.435, 7.446, 11.118], [0.052, 4.252, 12.882], [9.746, 4.379, 5.637], [3.961, 7.389, 8.994], [6.796, 8.162, 7.542], [7.65, 5.815, 6.686], [4.055, 0.388, 8.121], [0.745, 3.134, 7.543], [3.633, 0.429, 10.827], [5.234, 6.685, 22.332], [1.731, 4.209, 19.648], [5.246, 0.371, 18.686], [8.759, 5.596, 18.692], [5.233, 2.801, 23.806], [7.006, 8.291, 19.672], [3.483, 4.097, 23.436], [1.948, 0.539, 18.227], [1.734, 2.801, 23.808], [6.985, 9.348, 23.433], [10.484, 0.318, 22.047], [6.983, 2.847, 21.851], [8.813, 9.35, 19.45], [5.236, 8.053, 23.803], [5.233, 10.493, 23.858], [3.759, 1.717, 18.353], [3.482, 2.846, 21.851], [1.611, 5.537, 18.106], [3.484, 9.347, 23.433], [8.698, 1.706, 20.151], [6.981, 4.097, 23.436], [10.49, 2.933, 19.745], [1.569, 9.496, 19.709], [3.667, 4.507, 17.885], [3.484, 0.319, 22.044], [10.2, 4.176, 18.011], [8.732, 6.683, 22.334], [10.487, 8.097, 21.847], [2.835, 2.589, 14.165], [7.142, 6.818, 18.288], [10.484, 9.345, 23.434], [1.778, 1.731, 20.143], [3.485, 5.57, 22.046], [8.729, 6.945, 20.253], [5.33, 1.72, 20.269], [1.733, 6.683, 22.331], [7.161, 4.309, 18.113], [0.011, 1.506, 18.228], [6.917, 2.695, 11.426], [8.734, 8.052, 23.804], [8.733, 10.494, 23.862], [7.017, 3.021, 19.774], [4.776, 7.25, 16.322], [2.814, 7.165, 17.982], [10.484, 2.845, 21.854], [0.209, 2.914, 16.312], [0.041, 8.214, 19.76], [3.529, 3.158, 19.721], [6.808, 1.678, 18.138], [5.235, 1.434, 22.333], [3.485, 8.096, 21.849], [1.733, 5.243, 23.859], [5.233, 5.243, 23.86], [5.416, 5.615, 18.184], [1.733, 1.433, 22.335], [8.735, 2.802, 23.808], [8.839, 9.898, 16.494], [5.297, 4.254, 19.798], [8.73, 5.243, 23.862], [6.982, 5.569, 22.046], [1.731, 6.953, 20.24], [6.987, 8.098, 21.848], [1.733, 8.051, 23.802], [6.986, 0.321, 22.045], [1.734, 10.492, 23.861], [3.364, 8.258, 19.675], [10.482, 4.097, 23.437], [10.419, 6.79, 18.254], [5.072, 6.943, 19.821], [1.307, 7.835, 14.814], [8.736, 1.434, 22.336], [10.481, 5.569, 22.048], [1.239, 4.005, 11.85], [3.292, 3.435, 16.019], [8.768, 4.225, 20.129], [0.644, 1.032, 14.9], [7.018, 3.164, 16.202], [8.823, 2.37, 16.349], [8.658, 0.586, 18.202], [1.238, 9.604, 16.988], [0.082, 9.564, 15.249], [3.635, 9.69, 18.171], [5.331, 9.461, 20.095], [7.489, 7.571, 15.684], [6.239, 10.162, 15.202], [2.935, 8.4, 16.21], [3.218, 4.58, 12.211], [4.98, 1.013, 13.394], [1.925, 2.109, 16.888], [6.61, 9.458, 17.868], [6.028, 6.658, 15.235], [7.271, 9.204, 16.199], [1.511, 4.661, 16.312]]}, "structure_after_r2SCAN": {"cell_angstrom": [10.5, 10.5, 29.0], "elements": "O O O O O O Si O O O O O Si Si O O Si O O Si O O Si Si O O O Si O Si Si O O O O O Si O O O Si O O Si Si Si O Si Si Si Si Si O O Si Si O O O O O Si O O Si O O O O O O O Hf O Hf Hf O Hf Hf Hf O Hf O O O O O O O Hf Hf O Hf Hf O O O O Hf O O O Hf O O O O Hf O O O O O Hf O O O Hf Hf Hf O Hf O O O Hf Hf O O O O O O O O O O Hf Hf O O O Hf O O In O O In O In O In O O O O In In O O O Ge Ge O", "tags": "110111010000111101000011111101010110011010100010111110011111100110000001211121212222122121212111212211212112111221112111122221221122122221211122111111111111111111111", "positions_angstrom": [[2.928, 5.93, 13.454], [1.52, 1.03, 12.278], [5.738, 10.232, 6.25], [3.942, 10.0, 15.31], [6.467, 4.905, 15.938], [4.975, 2.477, 9.627], [6.43, 6.566, 7.478], [1.336, 7.676, 12.067], [1.25, 0.537, 7.363], [0.655, 1.933, 5.243], [3.642, 8.702, 6.688], [6.142, 5.999, 9.0], [5.706, 2.37, 13.807], [4.906, 6.466, 9.957], [10.022, 1.345, 9.042], [5.046, 8.735, 13.374], [0.728, 7.141, 7.879], [1.949, 1.787, 9.685], [9.621, 7.134, 5.333], [8.644, 1.46, 8.218], [10.139, 5.967, 7.637], [3.02, 0.403, 5.57], [1.544, 6.721, 13.376], [8.257, 2.254, 12.463], [7.375, 8.881, 12.285], [6.154, 0.461, 9.983], [9.677, 8.914, 11.116], [1.595, 1.786, 13.695], [0.461, 9.756, 5.138], [6.112, 7.905, 12.471], [0.999, 1.764, 8.4], [4.132, 5.229, 10.54], [2.16, 6.698, 7.227], [0.79, 7.385, 9.493], [0.245, 5.654, 13.355], [4.944, 6.432, 6.764], [1.363, 0.512, 5.747], [7.657, 2.498, 8.971], [8.769, 0.727, 12.277], [7.773, 0.113, 7.991], [4.613, 0.848, 9.568], [8.379, 9.39, 5.821], [5.449, 2.397, 15.475], [7.14, 9.61, 6.878], [4.124, 10.233, 6.628], [3.674, 7.267, 7.399], [5.141, 3.673, 13.135], [10.28, 2.947, 6.228], [0.672, 8.381, 10.761], [8.848, 9.556, 12.362], [2.107, 0.614, 10.821], [6.522, 2.08, 10.014], [0.542, 3.094, 14.092], [0.056, 8.493, 7.284], [9.87, 8.713, 5.831], [5.182, 10.051, 14.301], [9.339, 3.459, 12.324], [1.473, 9.73, 10.363], [6.369, 6.527, 13.355], [9.491, 9.141, 13.751], [7.405, 2.444, 13.896], [9.252, 5.818, 6.28], [8.962, 2.128, 6.766], [5.501, 7.482, 11.075], [0.266, 4.126, 12.79], [9.746, 4.379, 5.637], [3.961, 7.389, 8.994], [6.796, 8.162, 7.542], [7.65, 5.815, 6.686], [4.055, 0.388, 8.121], [0.745, 3.134, 7.543], [3.703, 0.406, 10.827], [5.606, 6.45, 22.213], [2.1, 3.989, 19.537], [5.608, 0.124, 18.584], [9.124, 5.366, 18.595], [5.605, 2.566, 23.686], [7.376, 8.067, 19.547], [3.855, 3.862, 23.316], [2.327, 0.324, 18.1], [2.106, 2.567, 23.689], [7.357, 9.113, 23.314], [10.856, 0.083, 21.928], [7.355, 2.612, 21.732], [9.173, 9.131, 19.341], [5.608, 7.818, 23.684], [5.605, 10.258, 23.738], [4.135, 1.481, 18.25], [3.854, 2.611, 21.732], [1.964, 5.324, 17.993], [3.856, 9.112, 23.314], [9.064, 1.475, 20.04], [7.353, 3.862, 23.316], [10.871, 2.708, 19.636], [1.926, 9.275, 19.594], [4.02, 4.295, 17.762], [3.856, 0.084, 21.924], [10.57, 3.959, 17.927], [9.104, 6.448, 22.214], [10.859, 7.863, 21.728], [3.006, 2.467, 14.0], [7.512, 6.588, 18.178], [10.856, 9.11, 23.315], [2.152, 1.512, 20.035], [3.857, 5.335, 21.927], [9.102, 6.718, 20.143], [5.701, 1.488, 20.16], [2.105, 6.448, 22.212], [7.518, 4.085, 18.011], [0.389, 1.274, 18.142], [7.042, 2.557, 11.451], [9.106, 7.817, 23.685], [9.105, 10.259, 23.743], [7.371, 2.79, 19.664], [5.08, 7.006, 16.179], [3.144, 6.96, 17.855], [10.856, 2.61, 21.734], [0.541, 2.704, 16.228], [0.399, 8.002, 19.639], [3.892, 2.933, 19.591], [7.154, 1.45, 18.032], [5.607, 1.199, 22.214], [3.857, 7.862, 21.73], [2.105, 5.008, 23.739], [5.605, 5.008, 23.741], [5.778, 5.395, 18.053], [2.105, 1.198, 22.216], [9.107, 2.568, 23.689], [9.201, 9.624, 16.441], [5.66, 4.025, 19.674], [9.102, 5.008, 23.742], [7.354, 5.334, 21.926], [2.094, 6.724, 20.125], [7.359, 7.863, 21.729], [2.105, 7.817, 23.683], [7.358, 0.086, 21.926], [2.106, 10.258, 23.742], [3.715, 8.025, 19.554], [10.854, 3.862, 23.318], [10.775, 6.57, 18.15], [5.421, 6.712, 19.68], [1.584, 7.695, 14.724], [9.108, 1.2, 22.217], [10.853, 5.335, 21.928], [1.481, 3.84, 11.811], [3.597, 3.27, 15.856], [9.126, 3.995, 20.029], [0.93, 0.902, 14.872], [7.349, 2.921, 16.15], [9.161, 2.122, 16.336], [9.024, 0.384, 18.078], [1.594, 9.41, 16.872], [0.396, 9.409, 15.15], [3.997, 9.455, 18.09], [5.713, 9.234, 20.005], [7.79, 7.367, 15.527], [6.612, 10.046, 15.148], [3.267, 8.194, 16.072], [3.457, 4.381, 12.206], [5.303, 0.872, 13.358], [2.281, 1.962, 16.829], [6.953, 9.205, 17.75], [6.337, 6.44, 15.086], [7.625, 8.991, 16.074], [1.828, 4.48, 16.184]]}, "run_times": ["melt and quench of 2 cells with the learned potential PET-MAD, 64 runs (165 atoms): 2,403 to 6,592 s each on 4 vCPUs (AMD EPYC, Intel Xeon).", "r²SCAN relaxation, 128 runs (165 atoms): 144 to 1,420 s each on 16 vCPUs (AMD EPYC, Intel Xeon).", "HSE06 single point, 4 runs (165 atoms): 436 to 690 s each on 16 vCPUs (AMD EPYC, Intel Xeon)."]}